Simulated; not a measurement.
{"formula": "LiH2F3", "space_group": "Pnma", "property": "lattice thermal conductivity", "of": {"temperature_K": 600}, "method": {"name": "the phonons' Boltzmann equation with three-phonon, four-phonon and isotope scattering, and wave-like tunnelling between branches, on forces from r²SCAN+rVV10", "program": "The DFT code, phono3py 4.13 and FourPhonon 1.3, with our own scripts for the force constants", "known_error": "In our tests near 300 K, some in PBEsol, crystals that were too anharmonic for this method or had imaginary modes came out at 0.3 to 4 times the measured value."}, "notes": ["The crystal is taken as perfectly ordered, and any mixing of its elements on one kind of site, as in a solid solution, would usually lower the conductivity, and greatly if their masses differ widely.", "An element's sites are numbered in the order in which the structure lists them.", "Wavevectors q are in the reciprocal axes of the conventional cell.", "The remaining notes are on the crystal's structure and ground state.", "The gap of a halide in r²SCAN+rVV10 is typically 25 to 35% too narrow, by our tests."], "caution": "Some of these results are doubtful; see the notes after them.", "values": {"conductivity_W_per_m_K": null}, "structure": {"cell": {"a": 7.19, "b": 2.957, "c": 8.978}, "sites": [["Li", "4c", 0.1288, 0.25, 0.2304], ["H", "4c", 0.0925, 0.25, 0.6137], ["H", "4c", 0.3325, 0.25, 0.459], ["F", "4c", 0.2807, 0.25, 0.6019], ["F", "4c", 0.3704, 0.25, 0.3509], ["F", "4c", 0.4549, 0.25, 0.8685]], "relaxed_in": "r²SCAN+rVV10", "starting_structure": "a guess, made by putting other elements into another crystal's structure, and relaxing or resizing it with learned potentials"}, "ground_state": {"method": "r²SCAN+rVV10", "program": "dft", "energy_above_hull_meV_per_atom": 0, "magnetic_order": "none"}, "notes_on_the_results": {"notes": ["The conductivity isn't settled, since in displacements as large as thermal motion's at 600 K the cubic forces are 37.6% of the harmonic ones, and we trust force constants of the lattice at rest only up to 30%. The fitted force constants give no imaginary phonon.", "Its phonons' widths are on average 21.2% of their frequencies, counting none as over 100%, where we trust this perturbation theory only up to 8%. Without four-phonon scattering, whose calculated rates are unsure once they are so high, the mean width would be 10.1%. Much of the heat would pass by tunnelling between modes, which this method overestimates in a crystal of weakly bound layers, chains or molecules. The solution itself came to 2.15 W/(m K), as a mean over directions. That and the figures below may be far off, and count as no values. In our tests, crystals that were too anharmonic mostly came out at 0.4 to 0.9 times their measured conductivities, but CuI at 4 times. The force constants were fitted to the forces in 58 randomly displaced supercells, with Born charges found by perturbation theory with r²SCAN.", "By direction, the solution came to 2.53 W/(m K) along a, 1.74 along b and 2.19 along c. The lowest isn't settled, since much of it is tunnelling between modes, which this method overestimates across weakly bound layers or chains.", "The heat capacity is 4.07 MJ/(m³ K). In displacements as large as classical thermal motion's, the cubic forces are 38% of the harmonic ones. The strongest bonds set that figure, which says little of a loosely held atom. Over all the modes, most of which carry little heat, the phonons' widths are on average 21.2% of their frequencies, and would be 10.1% without four-phonon scattering. Four-phonon collisions make 32% of the scattering of those that carry the heat.", "Half of the heat is carried by phonons below 75 cm⁻¹, and nine tenths below 203, in a spectrum that reaches 2930 and whose widest gap runs from 1219 to 2346. Half is carried by free paths of over 2.6 nm, in modes that hold 1.4% of the heat capacity. Half is carried by phonons that are faster than 2.9 km/s, and half by those that live longer than 0.87 ps. These medians follow whichever modes still carry the heat, so more scattering can raise them.", "By frequency, in steps of 50 cm⁻¹ from zero, the shares of the heat are 27, 35, 20, 7, 4, 0, 0 and 1%, with 4% above 400. By branch, counted from the lowest at each wavevector, the first 6 carry 20, 20, 11, 16, 5 and 3%, and the other 66 together 26%.", "These are the 8 modes with the largest shares of the heat on this mesh of 325 wavevectors, each with its number of equivalent wavevectors, its frequency, speed and lifetime, and their joint share: branch 4 at q = (0, 0, 1/5), ×2, 42 cm⁻¹, 5.3 km/s, 4.6 ps, 2.7%; branch 3 at q = (0, 1/13, 0), ×2, 45 cm⁻¹, 5.0 km/s, 3.2 ps, 2.1%; branch 2 at q = (0, 1/13, 0), ×2, 26 cm⁻¹, 3.0 km/s, 9.3 ps, 2.1%; branch 2 at q = (0, 1/13, 1/5), ×4, 37 cm⁻¹, 3.1 km/s, 5.1 ps, 2.0%; branch 4 at q = (1/5, 1/13, 0), ×4, 69 cm⁻¹, 5.1 km/s, 1.7 ps, 2.0%; branch 4 at q = (1/5, 0, 0), ×2, 57 cm⁻¹, 5.8 km/s, 2.0 ps, 2.0%; branch 2 at q = (1/5, 0, 1/5), ×4, 45 cm⁻¹, 4.0 km/s, 2.7 ps, 1.9%; branch 4 at q = (1/5, 0, 1/5), ×4, 67 cm⁻¹, 5.3 km/s, 1.5 ps, 1.9%. The modes nearest Γ also stand for the longer waves that the mesh misses, so their shares, and those of the lowest frequencies, depend on the mesh. The four-phonon rates are sampled at random, so the lifetime and share of a mode that is scattered mostly that way can be far off.", "It would be 36% higher without four-phonon scattering, the same with one isotope of each element, and the same by relaxation times, which treat every collision as resisting the flow. Tunnelling between modes gives 54% of it, or 1.2 W/(m K), which is left out of the shares of the heat above. Our own correction for the longest sound waves, which phono3py's mesh samples poorly, gives 6% of the conductivity. In grains of 100 nm, whose walls scatter every phonon, it is 2.09 W/(m K), or 97% as much. That includes 1.2 W/(m K) of tunnelling, which was calculated again with the walls' scattering added to the modes' widths. Of the heat in those grains, tunnelling aside, half is carried below 84 cm⁻¹ and nine tenths below 210, and the lowest three branches carry 49%. Tunnelling isn't calculated again for the mean values without four-phonon scattering and with one isotope of each element, but is held at 1.2 W/(m K).", "By the fitted force constants, the lowest optical mode at Γ is 43 cm⁻¹, moving the atoms mostly along b, with 88% of its kinetic energy on F (33% on F1 and 33% on F2) and 11% on Li; and the lowest mode of the waves that double the cell, at q = (0, 0, 1/2), is 33 cm⁻¹, moving the atoms mostly along b, with 87% of its kinetic energy on F (31% on F2 and 30% on F1) and 11% on Li. Under 40 cm⁻¹ the fit can be off by tens of cm⁻¹, and can hide a weak instability. A mode can be low because its atoms are heavy, so these shares needn't show which atom is held most loosely.", "At 600 K its phonons are strongly damped. Heat then also shifts their frequencies, which is left out, and can change the value by a third or more. The widths and the four-phonon share may be too high, and the conductivity too low, since the crystal has stiff bonds, with phonons up to 2930 cm⁻¹, and where such bonds swing, as in a molecular ion, this method can overstate four-phonon scattering. Hydrogen's zero-point motion is large, and its effect on the force constants is left out. In our test, r²SCAN gave LiH 1.5 times its measured conductivity, and NaH 3 times a pressed pellet's.", "In its harmonic spectrum, by frozen waves, a mode at Γ or on the zone's boundary is too soft, beside the calculation's noise, to be sure of its frequency or that it's real."]}, "run_times": {"this_property": ["Drawing of randomly displaced supercells: 3 s on 4 vCPUs (Intel Xeon).", "r²SCAN+rVV10 single point, 62 runs: from 4 s (72 atoms, 2×2×2 k-mesh) to 25 s (120 atoms, 10 k-points) on 16 vCPUs (Intel Xeon), summing to 11 min.", "r²SCAN DFPT permittivity and Born charges with their ground state (24 atoms, 60 k-points, further k-points of its own for the field's response): 9 s on 16 vCPUs (Intel Xeon).", "phono3py and FourPhonon, phonon Boltzmann transport with three-phonon scattering and randomly sampled four-phonon processes, after a fit of force constants to given forces (24 atoms, 325 three-phonon q-points): 5.4 min on 16 vCPUs (Intel Xeon).", "Together these used 4.4 vCPU-hours."]}}